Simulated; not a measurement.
{"formula": "CuCd(SeO3)2", "space_group": "P2_1/c", "property": "relaxed structure and ground state", "method": {"name": "r²SCAN+D3", "program": "dft", "in_general": "The crystal is relaxed with density functional theory in a plane-wave PAW code, using r²SCAN+D3, with spin. That is r²SCAN, a meta-GGA functional, with the D3(BJ) correction for dispersion forces. DFT starts from a learned potential's guess (PET-MAD or PET-OMat) where that lies near the starting structure, and from the starting structure too where the guess goes far. A few collinear magnetic orders are tried wherever a moment survives, and the relaxation keeps the starting symmetry unless such an order lowers it. All this is at 0 K, for perfectly ordered crystals, without zero-point energy, spin–orbit coupling or a Hubbard U. D3 adds an attraction between pairs of atoms, whose strength goes by their elements and their numbers of neighbours. It is used with Becke–Johnson damping and without its three-body term. D4 has one, but its pair terms differ too, since they depend on charges and have other fitted numbers. In the binding between layers, chains or molecules, that difference outweighed the triples in about half of 38 crystals that we compared. For some elements the pairs' strength can change abruptly with the number of neighbours, which put steps of up to 75 meV per atom in the energies of their measured crystals as we scaled the cells. Such steps turned up with Cr, Mn, Fe, Co, Ni, Ge, Mo, Tc, Ru, Pd, In, Sn, W, Re, Tl and Pb, though seldom with some of them.", "caveats": ["r²SCAN binds monovalent Cu in oxides too weakly against divalent Cu and the metal, by about 0.1 eV for each Cu atom in our test against measurement. So it makes Cu₂O unstable against CuO and Cu, though the real one is stable."]}, "notes": ["r²SCAN binds monovalent Cu in oxides too weakly against divalent Cu and the metal, by about 0.1 eV for each Cu atom in our test against measurement. So it makes Cu₂O unstable against CuO and Cu, though the real one is stable."], "structure": {"cell": {"a": 7.483, "b": 10.328, "c": 7.235, "beta": 93.61}, "sites": [["Cu", "4e", 0.1841, 0.0832, 0.4756], ["Cd", "4e", 0.2403, 0.0506, 0.018], ["Se", "4e", 0.0689, 0.7231, 0.7491], ["Se", "4e", 0.4431, 0.6061, 0.1959], ["O", "4e", 0.0444, 0.6233, 0.9335], ["O", "4e", 0.0459, 0.614, 0.5724], ["O", "4e", 0.1398, 0.2058, 0.2698], ["O", "4e", 0.2838, 0.0138, 0.7121], ["O", "4e", 0.3693, 0.0111, 0.3322], ["O", "4e", 0.4804, 0.6368, 0.4241]], "relaxed_in": "r²SCAN+D3", "starting_structure": "a measured one from the Crystallography Open Database", "before_relaxation": {"space_group": "P2_1/c", "cell": {"a": 7.515, "b": 10.394, "c": 7.257, "beta": 94.4}, "sites": [["Cu", "4e", 0.1835, 0.0819, 0.4769], ["Cd", "4e", 0.2396, 0.0497, 0.0134], ["Se", "4e", 0.0676, 0.7201, 0.7462], ["Se", "4e", 0.4468, 0.6071, 0.1975], ["O", "4e", 0.0433, 0.6198, 0.9278], ["O", "4e", 0.0477, 0.6139, 0.5687], ["O", "4e", 0.139, 0.2109, 0.2787], ["O", "4e", 0.2882, 0.011, 0.7123], ["O", "4e", 0.3685, 0.0144, 0.3305], ["O", "4e", 0.4866, 0.6382, 0.424]]}}, "values": {"volume_Å3_per_atom": 13.95, "density_g_per_cm3": 5.12, "formation_energy_eV_per_atom": -0.97, "band_gap_eV": 1.74, "least_direct_gap_eV": 1.74, "magnetic_order": "antiferromagnetic", "net_spin_moment_μB_per_formula_unit": 0.0, "largest_atomic_spin_moment_μB": 0.68}, "measured": ["Measured at an unlisted temperature: a = 7.515 Å, b = 10.394 Å, c = 7.257 Å and β = 94.40° (Cao et al., Dalton Transactions, 2015; COD 7035127). The relaxed volume is 1.3% smaller. In the measured cell, the relaxed fractional coordinates put every atom within 0.09 Å of its measured place."], "notes_on_the_results": {"notes": ["Relaxed CuCd(SeO₃)₂: space group P2_1/c, 40 atoms in the primitive cell, 13.95 Å³ per atom, 5.12 g/cm³", "Neighbours: Cu has 5 O (4 at 1.92 to 1.97 and 1 at 2.39 Å). Cd has 7 O at 2.29 to 2.76 Å [1 more O at 3.15 Å]. Se1 and Se2 have 3 O at 1.69 to 1.73 Å [SeO₃ trigonal pyramid]. O1 has 1 Se at 1.71 Å and 2 Cu at 1.92 and 2.39 Å. O2 has 1 Se at 1.71 Å and 2 Cd at 2.29 Å. O3 and O5 have 1 Se at 1.72 to 1.73 Å, 1 Cu at 1.93 to 1.97 Å (Se–O–Cu 116 to 117°) and 1 Cd at 2.45 to 2.57 Å. O4 has 1 Se at 1.73 Å, 1 Cu at 1.96 Å (Se–O–Cu 115°) and 1 Cd at 2.29 Å. O6 has 1 Se at 1.69 Å and 2 Cd at 2.29 and 2.76 Å. The shortest Cu–Cu distance is 3.28 Å, Cu–Cd 3.38 Å and Cd–Cd 3.74 Å.", "Formation energy: −0.970 eV per atom, from fcc Cu (space group Fm-3m), hcp Cd (space group P6_3/mmc), trigonal Se (space group P3_121) and O₂ molecules.", "Magnetism: antiferromagnetic, with no net moment. Spins are parallel out to 5.00 Å, and opposed in all of the Cu–Cu pairs at 5.02 Å and in none at 6.62 Å. The spins form (100) layers 2.8 to 4.7 Å apart, two up and two down. The moments within atomic spheres, whose radii are about 0.4 of each atom's shortest bond and so grow with it, are Cu ±0.68, O1 ±0.07, O3 ±0.07, O4 ±0.05, O5 ±0.07 μB.", "This is the lowest state found from 14 collinear starts. On the structure relaxed from parallel spins, rougher runs with fewer k-points give the states these energies in meV per Cu, by the share of Cu–Cu pairs that are opposed: this order (none at 3.28 Å, none at 5.00 Å and all at 5.02 Å), −1.1; all at 3.28 Å, none at 5.00 Å and all at 5.02 Å, −0.1; parallel, 0; none at 3.28 Å, half at 5.00 Å and all at 5.02 Å, +0.8. With the full k-points, and relaxed only where that promised a gain, this state lies 1.1 meV per Cu below parallel spins. Relaxing this order promised next to no gain, so its structure is the one to which the parallel start relaxed. The list leaves out further states, from +1.1 up.", "Band gap (r²SCAN+D3): 1.74 eV, direct. That is in the zone of the magnetic cell, which is twice as large as the crystal's primitive cell and folds its bands."]}, "run_times": {"this_calculation": ["The learned potential PET-MAD, first guess at the structure, which DFT may not use (40 atoms): 17 s on 4 vCPUs (AMD EPYC).", "r²SCAN+D3 single point, 19 runs (spin-polarised): from 11 s (40 atoms, 12 k-points, light settings) to 4.2 min (80 atoms, 42 k-points) on 16 vCPUs, summing to 12 min.", "r²SCAN+D3 single point (40 atoms, 12 k-points, light settings): 15 s on 4 vCPUs (AMD EPYC).", "r²SCAN+D3 relaxation (40 atoms, 24 k-points, spin-polarised, 7 steps): 33 s on 16 vCPUs (AMD EPYC).", "r²SCAN+D3 single point with band energies, 2 runs (80 atoms, 42 k-points, spin-polarised): 3.5 min (bands at 35 k-points) and 4.4 min (bands at 5 k-points) on 16 vCPUs (Intel Xeon).", "s-dftd3, D3 dispersion energies at several volumes (40 atoms): 1 s on 4 vCPUs (Intel Xeon).", "Together these used 5.5 vCPU-hours."]}}